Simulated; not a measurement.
{"formula": "Ca2CoF7", "space_group": "Pnma", "property": "effective masses", "method": {"name": "r²SCAN+U without spin–orbit coupling or phonons, as the bare bands' conductivity masses, averaged over each edge's carriers at 300 K", "program": "The DFT code and BoltzTraP2 26.3.1"}, "notes": ["A carrier's mass is the harmonic mean over directions.", "The distance to the next band is the least at one k-point, among the states within 0.1 eV of the edge.", "The moments are held in their order, which a real crystal may have lost at 300 K. Another order, even of nearly the same energy, can halve or double a heavy mass.", "Values are capped at 50 mₑ. A heavier mass is only rough, and the interpolation's noise can make it far too light.", "These masses can depend strongly on the U, and with the same U two codes differed by a quarter in one of our tests. Real carriers in such a crystal may hop as small polarons, which are left out.", "Coordinates of k are in the reciprocal axes of the conventional cell.", "The remaining notes are on the crystal's structure and ground state.", "In our tests on five chlorides and bromides, the gap in r²SCAN with a U was up to 1.5 eV too narrow. We have tested no fluoride, whose gap may be several eV too narrow.", "r²SCAN+U can choose the wrong magnetic order, or give one to a crystal that really has none."], "caution": "Some of these results are doubtful; see the notes after them.", "values": {"electron_mass_mₑ": "over 50", "electron_masses_by_direction_mₑ": {"along a": "over 50", "along c": "over 50", "along b": "over 50"}, "electron_density_of_states_mass_mₑ": 25, "effective_density_of_conduction_states_at_300_K_per_cm3": 3.2e+21, "conduction_bottom_at": "zone-boundary point k = (0, 0.5, 0)", "distance_to_the_next_conduction_band_of_its_spin_eV": 0.0, "hole_mass_mₑ": 28, "hole_masses_by_direction_mₑ": {"along c": 18, "along b": 23, "along a": "over 50"}, "hole_density_of_states_mass_mₑ": 23, "effective_density_of_valence_states_at_300_K_per_cm3": 2.8e+21, "valence_top_at": "zone-boundary point k = (0, 0.5, 0.5)", "distance_to_the_next_valence_band_of_its_spin_eV": 0.0}, "structure": {"cell": {"a": 7.802, "b": 7.07, "c": 9.732}, "sites": [["Ca", "4c", 0.1228, 0.25, 0.2452], ["Ca", "4c", 0.3127, 0.25, 0.8958], ["Co", "4c", 0.3218, 0.25, 0.5569], ["F", "4c", 0.0462, 0.25, 0.0121], ["F", "4c", 0.1028, 0.25, 0.6263], ["F", "4c", 0.3779, 0.25, 0.1281], ["F", "8d", 0.1152, 0.5667, 0.1953], ["F", "8d", 0.2522, 0.0667, 0.4184]], "relaxed_in": "r²SCAN+U (U = 2.3 eV on Co)", "starting_structure": "a guess, made by putting other elements into another crystal's structure, and relaxing or resizing it with learned potentials"}, "ground_state": {"method": "r²SCAN+U", "program": "dft", "energy_above_hull_meV_per_atom": 16, "magnetic_order": "antiferromagnetic"}, "notes_on_the_results": {"notes": ["The conduction band comes within 0.02 eV of its bottom at the zone-boundary point k = (0, 0.5, 0.5) too.", "Electrons, whose edge lies at the zone-boundary point k = (0, 0.5, 0): 65 mₑ along a, 760 along c and 2600 along b, with a harmonic mean of 180. Their band comes within 0.02 eV of that edge at the zone-boundary point k = (0, 0.5, 0.5), where the gap counts as direct. Their density-of-states mass, with all bands and valleys, is 25.4 mₑ. At the edge's own wavevector, the next band of its spin lies 0.04 eV higher. Among the states within 0.1 eV of the edge, that vertical distance falls to zero.", "Holes, whose edge lies at the zone-boundary point k = (0, 0.5, 0.5): 17.5 mₑ along c, 22.9 along b and 180 along a, with a harmonic mean of 28.3. Their density-of-states mass, with all bands and valleys, is 22.9 mₑ. At the edge's own wavevector, the next band of its spin lies 0.01 eV lower. Among the states within 0.1 eV of the edge, that vertical distance falls to zero.", "A check of the slopes at some points suggests that the interpolation makes the holes about 10% too heavy."], "on_the_method": {"known_error": "We have no test on magnets or on bands as narrow as its electrons' and holes', whose masses depend strongly on the functional and the U, and whose real carriers often hop as small polarons."}}, "run_times": {"this_property": ["r²SCAN+U single point with band energies, 8 runs (40 atoms, 72 k-points, spin-polarised): from 61 s (bands at 1 k-point) to 6.2 min (bands at 190 k-points) on 16 vCPUs (AMD EPYC), summing to 28 min.", "BoltzTraP2, band interpolation and Boltzmann transport (40 atoms, 20 bands, 208 irreducible k-points): 7 s on 4 vCPUs (AMD EPYC).", "Together these used 7.4 vCPU-hours."]}}